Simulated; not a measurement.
{"formula": "Mn2NiPt8", "space_group": "C2/m", "property": "magnetocrystalline anisotropy and orbital moments", "method": {"name": "r²SCAN with spin–orbit coupling, in the projected form, by second variation, summed by tetrahedra, without the spins' canting", "program": "dft", "known_error": "On 20 ferromagnetic metals in our tests, given their measured structures and orders, it had the measured easy direction for 16 and the anisotropy constant within a factor of two for 10, but another order can reverse its sign. r²SCAN has no unique form for spins that can tilt. On 60 random magnets with small cells, in the DFT code but with smearing, older PAW data and coarser k-meshes, the spin–orbit part in its multicollinear form, which we trust less, differed from the projected form's by a median of 21%, and had the other sign for 6."}, "notes": ["With so heavy an element, second variation can be a third off a self-consistent result.", "The anisotropy is for 0 K, and includes the dipolar energy. We haven't tested the orbital moments against measurements.", "An element's sites are numbered as they come in the structure.", "The remaining notes are on the crystal's structure and ground state.", "r²SCAN can give a metal moments that are too large, or that the real one lacks, and can choose the wrong order."], "caution": "The crystal's structure or ground state is in some doubt; see the notes after the results.", "structure": {"cell": {"a": 14.005, "b": 3.91, "c": 6.165, "beta": 105.85}, "sites": [["Mn", "4i", 0.274, 0, 0.3579], ["Ni", "2a", 0, 0, 0], ["Pt", "4i", 0.0936, 0, 0.4465], ["Pt", "4i", 0.1801, 0, 0.9147], ["Pt", "4i", 0.3617, 0, 0.8109], ["Pt", "4i", 0.4534, 0, 0.2721]], "relaxed_in": "r²SCAN", "starting_structure": "a calculated one from the Alexandria database"}, "values": {"anisotropy_constant_MJ_per_m3": 2.29, "anisotropy_energy_meV_per_magnetic_atom": 0.77, "easy_axis": "[0.15 0 1]", "hard_axis": "[1 0 −0.17]", "direction_is_clear_of_the_k_point_error": true, "spin_magnetisation_T": 0.11, "orbital_moments_μB": {"spins along [0.15 0 1]": {"Mn": 0.041, "Ni": 0.027, "Pt1": 0.011, "Pt2": 0.012, "Pt3": 0.019, "Pt4": 0.029}, "spins along b": {"Mn": 0.045, "Ni": 0.036, "Pt1": 0.021, "Pt2": 0.015, "Pt3": 0.021, "Pt4": 0.024}}}, "ground_state": {"method": "r²SCAN", "program": "dft", "energy_above_hull_meV_per_atom": 78, "magnetic_order": "ferrimagnetic"}, "notes_on_the_results": {"notes": ["In the calculated order, spins are opposed in all of the Mn–Mn pairs at 2.83 Å and in half of the Mn–Ni pairs at 3.87 Å. The real crystal's pattern can be another.", "Spin–orbit coupling is added to the collinear state by second variation. In r²SCAN the spin moments within atomic spheres are Mn ±3.99; Ni 1.10; Pt1 0.08; Pt2 0.07; Pt3 0.11 and 0.03; Pt4 0.16 and 0.04 μB. The magnetic atoms are taken to be those of Mn and Ni.", "The easiest direction is [0.15 0 1]. Spins along b cost 0.77 meV per magnetic atom more, and along [1 0 −0.17], the hardest, 0.96. The barrier between the first two is K = 2.29 MJ/m³, to within about 0.07 from the k-points and how they are summed.", "In meV per magnetic atom, the energy along b less that along [0.15 0 1] is made of +0.83 from spin–orbit coupling in second variation with smearing, −0.04 from removing the smearing and −0.02 from the dipolar fields between the atoms (without a sample's shape). Half the change in each element's spin–orbit energy is Mn −0.18, Ni −0.06, Pt +1.13. That splits what two elements cause together equally between them, and would add up to the first part if second order were exact.", "Orbital moments are means over a site's atoms, projected on orthogonalised (Löwdin) atomic orbitals, in second variation, and positive where parallel to the atom's spin.", "The anisotropy field 2|K|/M would be 50.1 T and the hardness 14.77, but no field, magnetic hardness or energy product is given as a value where μ₀M is under 0.2 T.", "The dipolar part is summed over the spin density of the run without spin–orbit coupling. It leaves out each atom's field on itself, taking an atom to be all the points that lie nearest to it.", "In its projected form, r²SCAN sees the spin density only along the direction that is being tested, so a tilt of the spins away from that direction has no exchange field. Symmetry lets the spins cant when they lie along some of these directions. The projected form leaves out the energy of that canting, which can exceed the whole anisotropy, and reverse its sign.", "The finest k-mesh has 7,290 points. The directions' energies are summed on it by tetrahedra, which have no smearing but converge more slowly with the k-mesh. The density, the spin and orbital moments and the elements' shares have a Gaussian smearing of 0.1 eV. The PAW data and the cutoff, of 627 eV, are the defaults of the DFT code.", "The remaining notes are on the crystal's structure and ground state.", "In its magnetic order, a distortion shifts atoms by up to 0.02 Å, which is averaged out in the structure that is given."]}, "run_times": {"this_property": ["r²SCAN single point (11 atoms, 270 k-points, spin-polarised): 4.4 min on 16 vCPUs (Intel Xeon).", "NumPy and SciPy, dipolar sum over the spin density: 9 s on 16 vCPUs (Intel Xeon).", "r²SCAN single point with force-theorem magnetic anisotropy, continued from the converged state, 2 runs (11 atoms, 270 k-points, spin-polarised): 21 min (2,160-point k-mesh for the non-self-consistent bands) and 41 min (7,290-point k-mesh for the non-self-consistent bands) on 16 vCPUs (Intel Xeon).", "Together these used 18 vCPU-hours."]}}